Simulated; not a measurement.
{"formula": "RbGa7", "space_group": "R-3m", "property": "electric field gradients and quadrupole couplings", "method": {"name": "r²SCAN", "program": "dft", "known_error": "In our tests on 74 crystals, 83 quadrupole couplings of various elements lay typically 10% from the measured ones, and within 25% four times in five, though small ones can be far off."}, "notes": ["The gradients are for atoms at rest. Vzz is the tensor's principal value of largest size. A coupling is the size of eQVzz/h, for the isotope's tabulated quadrupole moment Q (Stone, IAEA, INDC(NDS)-0833, 2021). A site's number counts its element's sites in the structure's order."], "caution": "Some of these results are doubtful; see the notes after them.", "values": {"sites": {"Rb": {"Vzz_1e21_V_per_m2": -2.04, "asymmetry": 0.0, "isotope": "87Rb", "quadrupole_coupling_size_MHz": 6.6, "highest_NQR_line_MHz": 3.3}, "Ga1": {"Vzz_1e21_V_per_m2": -4.44, "asymmetry": 0.0, "Vzz_axis": "along c (towards a neighbouring Ga)", "isotope": "69Ga", "quadrupole_coupling_size_MHz": 18.3, "highest_NQR_line_MHz": 9.17}, "Ga2": {"Vzz_1e21_V_per_m2": 2.37, "asymmetry": 0.97, "isotope": "69Ga", "quadrupole_coupling_size_MHz": 9.81, "highest_NQR_line_MHz": 5.62}, "Ga3": {"Vzz_1e21_V_per_m2": -5.47, "asymmetry": 0.32, "Vzz_axis": "towards a neighbouring Ga", "isotope": "69Ga", "quadrupole_coupling_size_MHz": 22.6, "highest_NQR_line_MHz": 11.5}}}, "structure": {"cell": {"a": 6.628, "c": 28.36}, "sites": [["Rb", "6c", 0, 0, 0.1952], ["Ga", "6c", 0, 0, 0.4554], ["Ga", "18h", 0.1329, 0.8671, 0.6851], ["Ga", "18h", 0.1392, 0.8608, 0.0767]], "relaxed_in": "r²SCAN", "starting_structure": "a measured one from the Crystallography Open Database"}, "ground_state": {"method": "r²SCAN", "program": "dft", "energy_above_hull_meV_per_atom": 0, "magnetic_order": "none"}, "notes_on_the_results": {"notes": ["By Löwdin's projections, Ga1's p orbital along the axis of Vzz holds 0.78 electrons, and the two across it 0.74 each on average; Ga2's p orbital along the axis of Vzz holds 0.66 electrons, and the two across it 0.69 each on average; Ga3's p orbital along the axis of Vzz holds 0.75 electrons, and the two across it 0.64 each on average. These counts move charge from anions to cations, so they compare only between sites with like neighbours, and to about 0.03 electron. In our tests an imbalance of under 0.2 electron followed the gradient poorly.", "At Rb, a coarser mesh of k-points may change the gradient by up to a quarter, or by 0.04 × 10²¹ V/m² where it is small.", "Where the asymmetry is near 1, Vzz's sign and axis say little."]}, "run_times": {"this_property": ["r²SCAN single point with electric field gradients, 2 runs (16 atoms): 10 s (256 k-points) and 18 s (675 k-points) on 16 vCPUs (AMD EPYC).", "r²SCAN single point (16 atoms, 256 k-points): 9 s on 16 vCPUs (AMD EPYC).", "Together these used 9.9 vCPU-minutes."]}}